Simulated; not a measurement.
{"formula": "Cs2AgVS4", "space_group": "Fddd", "property": "the gap and the moments in a hybrid functional", "method": {"name": "a hybrid functional, starting from the crystal as relaxed in r²SCAN+rVV10", "program": "dft", "settings": {"hybrid": "PBE0"}, "run_in": "PBE0", "as_run": ["The DFT code calculated the crystal as relaxed in r²SCAN+rVV10, with no atom moved, in PBE0, which has 25% exact exchange at every range, with the rest of exchange and correlation from PBE."], "in_general": "Bands and any moments are made self-consistent in the hybrid from the ground state's magnetic order, with atoms held and without spin–orbit coupling. The less a crystal screens, the more exact exchange it needs. In our tests against 125 nonmagnetic solids' measured gaps, HSE06 was mostly nearer where PBE0 gave under 5 eV, which averaged 0.5 too wide. PBE0 was nearer above. Beyond 6.5 eV both fell short. The DFT code gives the levels and the moments, and our own scripts find the band edges among them."}, "notes": ["The DFT code calculated the crystal as relaxed in r²SCAN+rVV10, with no atom moved, in PBE0, which has 25% exact exchange at every range, with the rest of exchange and correlation from PBE."], "values": {"band_gap_by_PBE0_in_eV": 3.14}, "structure": {"origin_choice": 2, "cell": {"a": 5.812, "b": 13.916, "c": 23.981}, "sites": [["Cs", "16g", 0.125, 0.125, 0.4448], ["Ag", "8a", 0.125, 0.125, 0.125], ["V", "8b", 0.125, 0.125, 0.625], ["S", "32h", 0.0799, 0.2823, 0.9283]], "relaxed_in": "r²SCAN+rVV10", "starting_structure": "a measured one from the Crystallography Open Database"}, "notes_on_the_results": {"notes": ["Band gap (PBE0): 3.14 eV, indirect, from a point near k = (0.52, 0, 0.05) to Γ. The least direct gap is 3.33 eV, at a point near k = (0.52, 0, 0.05). r²SCAN+rVV10's own gap is 1.61 eV, and its least direct gap is 1.79 eV. Here k is in the reciprocal axes of the conventional cell."]}, "run_times": {"this_calculation": ["PBE0 single point with band energies (16 atoms, 24 k-points, bands at 1 k-point): 32 s on 16 vCPUs (AMD EPYC)."]}}